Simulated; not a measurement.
{"series": "Ir(CH2CCH2)* → Ir* + CH2CCH2*, on the clean faces of conductors", "what_changes": "the face", "about": "These values are gathered from the members' own records, and the series may have further members that aren't given here. A pair of members is compared in the methods that have both. The methods disagree on it if two put it in opposite orders, each by more than any stated margin, and it's otherwise too close to tell if one is within that margin. Signs are counted likewise. A percentage is null where the mean size is within the margin. Agreement between methods doesn't show that they're right.", "quantities": [{"quantity": "the reaction's energy, in eV", "methods_and_checks": ["Plane-wave PAW DFT. rev-vdW-DF2 made the structures and vibrations, from starts that learned potentials proposed, and r²SCAN+rVV10, optB88-vdW and RPBE are single points on those structures. optB88-vdW is close kin to rev-vdW-DF2, so their agreement shows little, and RPBE has no dispersion, so it binds large fragments too weakly. A star marks what is adsorbed. Each fragment is alone in its cell on a clean face, where a film that grows is crowded and rough. Energies are electronic, with no zero-point energy unless they say so. Against 9 binding energies of H, O and small molecules on Ru, Rh and Ir, derived from measurements, the mean absolute error was 0.33 eV (29% of the mean size) in rev-vdW-DF2, 0.49 (43%) in r²SCAN+rVV10, 0.33 (29%) in optB88-vdW and 0.29 (25%) in RPBE. In rev-vdW-DF2, all of them were too strong. RPBE's error is mostly that of NH₃ and two alkanes, which it binds too weakly or not at all. In rev-vdW-DF2, 7 differences between them of over 0.2 eV (0.61 on average) were 25% off, and 100% had the right sign. So rev-vdW-DF2 missed our pass mark (0.2 eV and 25%, with differences under 50% off and 85% right in sign). Trends between faces are barely tested. No measured case had a halogen, a precursor or a large ligand, or was on Mo or a compound. In all 26 whole reactions that were checked against tabulated enthalpies (of metal halides, carbonyls and RuO₄), all four methods put the way from the gaseous precursor to the film too far uphill, by a mean 1.6 to 1.9 eV a molecule (47% to 57% of the mean size). Their spread doesn't show this error, and how it's shared among the steps is unknown."], "members": [{"member": "Ir(111)", "rev-vdW-DF2": 0.14, "r²SCAN+rVV10": 0.12, "optB88-vdW": 0.17, "RPBE": 0.26}, {"member": "Ir(211)", "rev-vdW-DF2": 0.11, "r²SCAN+rVV10": 0.12, "optB88-vdW": 0.09, "RPBE": 0.11}, {"member": "IrSi(011)", "rev-vdW-DF2": 0.58, "r²SCAN+rVV10": 0.51, "optB88-vdW": 0.61, "RPBE": 0.63}], "agreement": {"margin": 0.05, "all methods but RPBE": {"on_each_member's_sign": {"agree": 3, "disagree": 0}, "on_each_pair's_order": {"agree": 2, "disagree": 0, "too_close_to_tell": 1}}, "all methods": {"on_each_member's_sign": {"agree": 3, "disagree": 0}, "on_each_pair's_order": {"agree": 2, "disagree": 0, "too_close_to_tell": 1}}, "r²SCAN+rVV10 against rev-vdW-DF2": {"on_each_member's_sign": {"agree": 3, "disagree": 0}, "on_each_pair's_order": {"agree": 2, "disagree": 0, "too_close_to_tell": 1}, "mean_difference": -0.0267, "mean_absolute_difference_as_percent_of_the_mean_size": 12.0, "mean_absolute_difference_in_changes_between_members_as_percent_of_their_mean_size": 17.0}, "optB88-vdW against rev-vdW-DF2": {"on_each_member's_sign": {"agree": 3, "disagree": 0}, "on_each_pair's_order": {"agree": 2, "disagree": 0, "too_close_to_tell": 1}, "mean_difference": 0.0133, "mean_absolute_difference_as_percent_of_the_mean_size": 9.6, "mean_absolute_difference_in_changes_between_members_as_percent_of_their_mean_size": 10.6}, "RPBE against rev-vdW-DF2": {"on_each_member's_sign": {"agree": 3, "disagree": 0}, "on_each_pair's_order": {"agree": 2, "disagree": 0, "too_close_to_tell": 1}, "mean_difference": 0.0567, "mean_absolute_difference_as_percent_of_the_mean_size": 20.5, "mean_absolute_difference_in_changes_between_members_as_percent_of_their_mean_size": 25.5}}}, {"quantity": "the barrier, as the rise from the reactants to the highest of them, the top and the products, in eV", "methods_and_checks": ["Plane-wave PAW DFT. rev-vdW-DF2 made the structures and vibrations, from starts that learned potentials proposed, and r²SCAN+rVV10, optB88-vdW and RPBE are single points on those structures. optB88-vdW is close kin to rev-vdW-DF2, so their agreement shows little, and RPBE has no dispersion, so it binds large fragments too weakly. A star marks what is adsorbed. Each fragment is alone in its cell on a clean face, where a film that grows is crowded and rough. Energies are electronic, with no zero-point energy unless they say so. Against 15 barriers of small molecules on Ru, Rh, Ir and NiAl, derived from measurements (three are those of functionals that match molecular beams, one of them RPBE), the mean absolute error was 0.41 eV (46% of the mean size) in rev-vdW-DF2, 0.50 (55%) in r²SCAN+rVV10, 0.35 (39%) in optB88-vdW and 0.16 (18%) in RPBE. On average rev-vdW-DF2 put the 7 from the gas 0.56 eV (77%) too low, the 5 splittings on the surface 0.29 eV (31%) too low and the 3 recombinations 0.28 eV (22%) too high. In rev-vdW-DF2, 29 differences between them of over 0.2 eV (0.87 on average) were 58% off, and 86% had the right sign. So rev-vdW-DF2 missed our pass mark (0.2 eV and 25%, with differences under 50% off and 85% right in sign). RPBE met it. Trends between faces are barely tested. No measured case had a halogen, a precursor or a large ligand, or was on Mo or a silicide. In all 26 whole reactions that were checked against tabulated enthalpies (of metal halides, carbonyls and RuO₄), all four methods put the way from the gaseous precursor to the film too far uphill, by a mean 1.6 to 1.9 eV a molecule (47% to 57% of the mean size). Their spread doesn't show this error, and how it's shared among the steps is unknown."], "members": [{"member": "Ir(111)", "rev-vdW-DF2": 0.57, "r²SCAN+rVV10": 0.61, "optB88-vdW": 0.56, "RPBE": 0.69}, {"member": "Ir(211)", "rev-vdW-DF2": 0.86, "r²SCAN+rVV10": 0.91, "optB88-vdW": 0.84, "RPBE": 0.89}, {"member": "IrSi(011)", "rev-vdW-DF2": 1.09, "r²SCAN+rVV10": 1.06, "optB88-vdW": 1.1, "RPBE": 1.03}], "agreement": {"margin": 0.05, "all methods but RPBE": {"on_each_member's_sign": {"agree": 3, "disagree": 0}, "on_each_pair's_order": {"agree": 3, "disagree": 0}}, "all methods": {"on_each_member's_sign": {"agree": 3, "disagree": 0}, "on_each_pair's_order": {"agree": 3, "disagree": 0}}, "r²SCAN+rVV10 against rev-vdW-DF2": {"on_each_member's_sign": {"agree": 3, "disagree": 0}, "on_each_pair's_order": {"agree": 3, "disagree": 0}, "mean_difference": 0.02, "mean_absolute_difference_as_percent_of_the_mean_size": 4.8, "mean_absolute_difference_in_changes_between_members_as_percent_of_their_mean_size": 15.4}, "optB88-vdW against rev-vdW-DF2": {"on_each_member's_sign": {"agree": 3, "disagree": 0}, "on_each_pair's_order": {"agree": 3, "disagree": 0}, "mean_difference": -0.00667, "mean_absolute_difference_as_percent_of_the_mean_size": 1.6, "mean_absolute_difference_in_changes_between_members_as_percent_of_their_mean_size": 5.8}, "RPBE against rev-vdW-DF2": {"on_each_member's_sign": {"agree": 3, "disagree": 0}, "on_each_pair's_order": {"agree": 3, "disagree": 0}, "mean_difference": 0.03, "mean_absolute_difference_as_percent_of_the_mean_size": 8.3, "mean_absolute_difference_in_changes_between_members_as_percent_of_their_mean_size": 34.6}}}]}